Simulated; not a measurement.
{"formula": "YScAl2", "space_group": "Fm-3m", "property": "optical response and colour of a metal", "method": {"name": "r²SCAN", "program": "dft", "known_error": "In our tests on 21 metals, its reflectance near 633 nm missed the measured one by 4 percentage points in the median, but by 19 to 28 in copper, TiN and AuAl₂, and in an earlier test by 38 in VN."}, "notes": ["The spectrum is that of independent particles, without local fields or spin–orbit coupling. The free electrons' damping isn't calculated, but taken as 0.1 eV. The transitions between bands are smeared by 0.1 eV, and their lifetimes, which would smooth peaks and dips, are left out.", "A reflectance is a flat surface's at normal incidence, and the colour is that of its mirror reflection in daylight. They and ε are means over polarisations. The film is free-standing and has that mean ε, and the sunlight is AM1.5G. The sphere is far smaller than the wavelength, and a value for a range is a mean over photon energy. The dip is the lowest clear local minimum from 390 to 750 nm, and its place is only rough.", "The lowest plasmon is taken as the first energy at which ε₁ rises through zero with an ε₂ under 2, or under 5 if that zero is sharp. The strongest peak of energy loss can lie far higher. Over 8 eV ε₁ often grazes zero, so the plasmon can be many eV wide, and another zero could have counted. Its energy hasn't been tested against measurement."], "caution": "The crystal's structure or ground state is in some doubt; see the notes after the results.", "structure": {"cell": {"a": 6.979}, "sites": [["Y", "4a", 0, 0, 0], ["Sc", "4b", 0.5, 0.5, 0.5], ["Al", "8c", 0.25, 0.25, 0.25]], "relaxed_in": "r²SCAN", "starting_structure": "a calculated one from the Alexandria database"}, "values": {"unscreened_plasma_energy_of_free_electrons_eV": 3.3, "lowest_plasmon_eV": 14.12, "interband_onset_eV": null, "reflectance_percent": {"450 nm": 55, "550 nm": 61, "633 nm": 60, "650 nm": 59}, "permittivity_at_633_nm": {"ε1": 1.3, "ε2": 31}, "dip_in_reflectance": {"wavelength_nm": 430, "reflectance_percent": 54}, "interband_ε2": {"0.5 eV": 7.8, "0.75 eV": 12, "1 eV": 18, "1.25 eV": 26, "1.5 eV": 39, "2 eV": 30, "3 eV": 17, "5 eV": 6.0}, "colour_CIELAB": {"L*": 82, "a*": -3, "b*": 4, "C*": 5}, "sunlight_absorbed_by_an_opaque_piece_percent": 43, "daylight_through_a_10_nm_film_percent": 16, "absorption_of_a_small_sphere_in_water_um2_per_um3": {"400 to 700 nm": 13, "700 to 1350 nm": 3.0}, "mean_interband_ε2_from_800_to_2500_nm": 21}, "ground_state": {"method": "r²SCAN", "program": "dft", "energy_above_hull_meV_per_atom": 53, "magnetic_order": "none"}, "notes_on_the_results": {"notes": ["The mean ε₁ first rises through zero at 0.63 eV, but with an ε₂ of 14 that is too damped to count as a plasmon. The lowest zero that is sharp, or has little loss, is the plasmon at 14.12 eV.", "Up to 8 eV, the mean ε₂ of the transitions between bands has local peaks of 39 at 1.6 eV and 7.4 at 5.8 eV. It is already over 1 at 0.3 eV, the lowest energy that is looked at, so no onset is given. A clear window, in which it stays under 1 just above the plasmon, is looked for only where the plasmon lies under 5 eV.", "The absorption of a small sphere of it in water has no strong, clear peak between 0.5 and 5 eV, but rises to 82 μm² per μm³ by 5 eV. The sphere's plasmon needs ε₁ near −3.5 and a small ε₂.", "The remaining notes are on the crystal's structure and ground state.", "Another structure of this formula, one from Alexandria in space group P4/mmm, lies 17 meV per atom below the crystal."]}, "run_times": {"this_property": ["r²SCAN single point with independent-particle optics (4 atoms, 9×9×9 k-mesh, 50 bands, k·p interpolation between the k-points): 27 s on 4 vCPUs (Intel Xeon)."]}}